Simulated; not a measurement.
{"formula": "ErYNCl3", "space_group": "C2/m", "property": "effective masses", "method": {"name": "r²SCAN+rVV10 without spin–orbit coupling or phonons, as the bare bands' conductivity masses, averaged over each edge's carriers at 300 K", "program": "Our DFT code and BoltzTraP2 26.3.1", "known_error": "We have no test with 4f electrons in the core, and in our tests against HSE06 with spin–orbit coupling, r²SCAN's mean masses were 8% off for the electrons of 12 semiconductors and 13% off for the holes of nine, which were mostly too light."}, "notes": ["A carrier's mass is the harmonic mean over directions.", "The distance to the next band is the least at one k-point, among the states within 0.1 eV of the edge.", "Real 4f levels, which are left out, can lie within the gap, and then take the place of a band edge.", "Values are capped at 50 mₑ. A heavier mass is only rough, and the interpolation's noise can make it far too light.", "Coordinates of k are in the reciprocal axes of the conventional cell.", "The remaining notes are on the crystal's structure and ground state.", "Er is calculated as trivalent, with its 4f electrons held in the core, so their moment and levels are left out. Its PAW file is pslibrary's, regenerated with an added f projector that was set by agreement with VASP.", "The gap in r²SCAN+rVV10 is usually too narrow, but the 4f levels that are left out, above all Pr's and Tb's, can really lie inside a wide gap, and make the real one narrower still."], "caution": "Some of these results are doubtful; see the notes after them.", "values": {"electron_mass_mₑ": 1.5, "electron_masses_by_direction_mₑ": {"along b": 0.97, "at 12° from a": 1.4, "at 12° from the normal to the ab plane": 4.7}, "electron_density_of_states_mass_mₑ": 1.6, "effective_density_of_conduction_states_at_300_K_per_cm3": 5.1e+19, "conduction_bottom_at": "zone-boundary point k = (1, 0, 0)", "distance_to_the_next_conduction_band_eV": 1.43, "hole_mass_mₑ": 2.6, "hole_masses_by_direction_mₑ": {"along b": 0.87, "at 23° from the normal to the ab plane": "over 50", "along [10−1]": "over 50"}, "hole_density_of_states_mass_mₑ": 8.1, "effective_density_of_valence_states_at_300_K_per_cm3": 5.8e+20, "valence_top_at": "zone-boundary point k = (0.5, 0.5, 0)", "distance_to_the_next_valence_band_eV": 0.48}, "structure": {"cell": {"a": 15.371, "b": 3.789, "c": 10.31, "beta": 119.11}, "sites": [["Er", "4i", 0.0886, 0, 0.4524], ["Y", "4i", 0.3641, 0, 0.2064], ["N", "4i", 0.0751, 0, 0.6561], ["Cl", "4i", 0.1609, 0, 0.0165], ["Cl", "4i", 0.2735, 0, 0.3875], ["Cl", "4i", 0.445, 0, 0.7544]], "relaxed_in": "r²SCAN+rVV10", "starting_structure": "a calculated one from the Open Quantum Materials Database"}, "ground_state": {"method": "r²SCAN+rVV10", "program": "our DFT code", "energy_above_hull_meV_per_atom": 0, "magnetic_order_without_4f_moments": "none"}, "notes_on_the_results": {"notes": ["Holes, whose edge lies at the zone-boundary point k = (0.5, 0.5, 0): 0.87 mₑ along b, 1800 at 23° from the normal to the ab plane and 4600 along [10−1], with a harmonic mean of 2.60. Their density-of-states mass, with all bands and valleys, is 8.11 mₑ. At the edge's own wavevector, the next band lies 0.67 eV lower. Among the states within 0.1 eV of the edge, that vertical distance falls to about 0.48 eV.", "HSE06 puts the valence top at zone-boundary point k = (0.5, 0.5, −0.5), so the holes' masses may differ from these."]}, "run_times": {"this_property": ["Our DFT code, r²SCAN+rVV10 single point with band energies, 5 runs (12 atoms, 40 k-points): from 7 s (bands at 64 k-points) to 30 s (bands at 284 k-points) on 16 vCPUs (Intel Xeon), summing to 91 s.", "Our DFT code, r²SCAN+rVV10 single point with band energies (12 atoms, 40 k-points, bands at 1 k-point): 16 s on 4 vCPUs (Intel Xeon).", "BoltzTraP2, band interpolation and Boltzmann transport (12 atoms, 2 bands, 576 irreducible k-points): 6 s on 4 vCPUs (AMD EPYC).", "Together these used 26 vCPU-minutes."]}}